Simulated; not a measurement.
{"formula": "Ni2V2O7", "space_group": "C2/m", "property": "surface energy and band edges", "of": {"face": "(1 1 0)", "termination": "O, with O at 0.10 Å and Ni at 0.51 Å beneath it as cut"}, "method": {"name": "r²SCAN+U (U = 2.4 eV on Ni and 1 eV on V) on a slab, with HSE06 for the band edges that are marked so", "program": "dft", "known_error": "Magnets with a gap are untested, and on ten faces of other crystals ionisation energies were on average 0.8 eV too low in r²SCAN and 0.4 eV off in HSE06, and up to 1.7 and 1.1 too low. No slab in those tests had a U."}, "notes": ["The slab was started in the crystal's magnetic order, and no other was tried at the face.", "The band edges are the crystal's own, and leave out the face's states in the gap.", "The moments are sizes, for each element's outermost atoms, however deep those lie. Each is within a sphere whose radius is about 0.4 of its atom's shortest bond, so a change in that bond at the face changes the value by that alone.", "The cut breaks 15.4 Ni–O (2.08 to 2.13 Å) and 7.7 V–O (2.27 Å) bonds per nm², for the two new faces together.", "With a U, the d or f electrons at a face may have several states, and no other was sought.", "The slab is bare and stoichiometric. A learned potential (PET-OMat) chose its cut and starting positions, from which r²SCAN+U relaxed it, with its middle held. A reconstruction may have been missed.", "The remaining notes are on the crystal's structure and ground state.", "In our tests on oxides of divalent Mn or Ni, the gap in r²SCAN with a U was mostly too narrow, by up to 1.8 eV.", "r²SCAN+U can choose the wrong magnetic order, or give one to a crystal that really has none."], "structure": {"cell": {"a": 6.245, "b": 8.577, "c": 4.94, "beta": 101.1}, "sites": [["Ni", "4g", 0, 0.317, 0], ["V", "4i", 0.249, 0, 0.3936], ["O", "2c", 0, 0, 0.5], ["O", "4i", 0.4181, 0, 0.7247], ["O", "8j", 0.2311, 0.1675, 0.2061]], "relaxed_in": "r²SCAN+U (U = 2.4 eV on Ni and 1 eV on V)", "starting_structure": "a calculated one from the Open Quantum Materials Database", "slab": {"atoms": 110, "thickness_A": 24.9, "surface_cell": {"a": 5.3, "b": 9.88, "gamma": 83.5}}}, "values": {"surface_energy_J_per_m2": 0.75, "ionisation_energy_eV": 7.66, "electron_affinity_eV": 5.38, "ionisation_energy_hse06_eV": 8.29, "electron_affinity_hse06_eV": 5.06, "gap_at_face_eV": 2.15, "filled_surface_states_above_valence_top_eV": 0.13, "tensile_surface_stress_averaged_over_directions_N_per_m": 2.5, "outer_atoms_move_out_from_slab_middle_A": {"O": 0.08}, "moment_within_spheres_of_topmost_atoms_μB": {"Ni": 1.66}, "their_moment_within_spheres_in_the_crystal_μB": {"Ni": 1.7}}, "ground_state": {"method": "r²SCAN+U", "program": "dft", "energy_above_hull_meV_per_atom": 51, "magnetic_order": "antiferromagnetic"}, "notes_on_the_results": {"notes": ["The remaining notes are on the crystal's structure and ground state.", "The crystal lies 51 meV per atom above another structure of this formula, a measured one (COD 9007601) in space group P2_1/c."]}, "run_times": {"this_property": ["The learned potential PET-OMat, first guess at the structure, which DFT may not use (22 atoms): 16 s on 4 vCPUs (AMD EPYC).", "The learned potential PET-OMat, screening and relaxations of candidate slabs, 4 runs: from 1.9 min (at most 96 atoms, 1 face) to 9.5 min (at most 96 atoms, 10 faces) on 16 vCPUs (AMD EPYC), summing to 20 min.", "r²SCAN+U relaxation in a fixed cell, 5 runs (spin-polarised, cell with vacuum): from 53 s (66 atoms, 6 k-points, 6 steps) to 3.0 min (88 atoms, 6 k-points, 8 steps) on 16 vCPUs, summing to 9.8 min.", "r²SCAN+U single point, 10 runs (spin-polarised): from 9 s (22 atoms, 64 k-points) to 3.0 min (110 atoms, 12 k-points, cell with vacuum) on 16 vCPUs (AMD EPYC), summing to 11 min.", "r²SCAN+U single point with band energies, 2 runs (110 atoms, 12 k-points, spin-polarised, cell with vacuum): 3.2 min (bands at 17 k-points) and 4.7 min (bands at 22 k-points) on 16 vCPUs (AMD EPYC).", "r²SCAN+U single point with band energies (22 atoms, 30 k-points, bands at 1 k-point, spin-polarised): 18 s on 4 vCPUs (AMD EPYC).", "HSE06 single point with band energies (22 atoms, 30 k-points, bands at 7 k-points, spin-polarised): 50 s on 16 vCPUs (AMD EPYC).", "HSE06 single point, 2 runs (66 atoms, spin-polarised, cell with vacuum): 3.4 min (4 k-points) and 7.0 min (6 k-points) on 16 vCPUs (AMD EPYC).", "Together these used 16 vCPU-hours.", "These runs were for 3 cuts of its faces together."]}}